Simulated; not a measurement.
{"formula": "ErSi2", "space_group": "P6/mmm", "property": "relaxed structure and ground state", "method": {"name": "PBE", "program": "VASP 6.6.1", "in_general": "The crystal is relaxed with density functional theory in VASP, a plane-wave PAW code, using PBE, a GGA functional, with spin. DFT starts from a learned potential's guess (PET-MAD or PET-OMat) where that lies near the starting structure, and from the starting structure too where the guess goes far. A few collinear magnetic orders are tried wherever a moment survives, and the relaxation keeps the starting symmetry unless such an order lowers it. All this is at 0 K, for perfectly ordered crystals, without zero-point energy, spin–orbit coupling, a Hubbard U or long-range dispersion forces. VASP gives the energies, forces and stresses, and our own optimiser moves the atoms and the cell, with the stress corrected for the finite cutoff.", "caveats": ["Holding 4f in the core can leave false steps in formation energy against La and Lu, which keep it in the valence. We haven't measured them in PBE. A frozen 4f shell overstates the lanthanides' contraction. In our r²SCAN tests against measured cells, insulators' volumes were typically 2% too large with Pr or Nd and 1 to 2% too small with Dy to Tm, against 0.5% too large with Y, La or Lu.", "The real crystal lacks some of its Si. This is the ideal structure, with none missing.", "Our PAW files hold the 4f electrons of Er in the core, as those of a trivalent ion, so its 4f moments and levels are left out unless a method treats that shell by name."]}, "notes": ["Er is calculated as trivalent, with its 4f electrons held in the core, so their moment and levels are left out.", "Holding 4f in the core can leave false steps in formation energy against La and Lu, which keep it in the valence. We haven't measured them in PBE. A frozen 4f shell overstates the lanthanides' contraction. In our r²SCAN tests against measured cells, insulators' volumes were typically 2% too large with Pr or Nd and 1 to 2% too small with Dy to Tm, against 0.5% too large with Y, La or Lu."], "structure": {"cell": {"a": 4.09, "c": 3.875}, "sites": [["Er", "1a", 0, 0, 0], ["Si", "2d", "1/3", "2/3", 0.5]], "relaxed_in": "PBE", "starting_structure": "a calculated one from the Materials Project", "before_relaxation": {"space_group": "P6/mmm", "cell": {"a": 4.07, "c": 3.862}, "sites": [["Er", "1a", 0, 0, 0], ["Si", "2d", "1/3", "2/3", 0.5]]}}, "values": {"volume_Å3_per_atom": 18.72, "density_g_per_cm3": 6.61, "formation_energy_eV_per_atom": -0.488, "band_gap_eV": 0.0, "magnetic_order_without_4f_moments": "none"}, "notes_on_the_results": {"notes": ["Relaxed ErSi₂: space group P6/mmm, 3 atoms in the primitive cell, 18.72 Å³ per atom, 6.61 g/cm³", "Neighbours: Er has 12 Si at 3.05 Å. Si has 3 Si at 2.36 Å and 6 Er at 3.05 Å. The shortest Er–Er distance is 3.88 Å.", "Formation energy: −0.488 eV per atom, from hcp Er (space group P6_3/mmc) and Si (space group Fd-3m).", "Magnetism: no moments. No lower state came from starting with parallel spins. Er's 4f moment is left out, since its 4f electrons are held in the core.", "Band gap (PBE): none, so it is a metal. The density of states at the Fermi level, averaged over about 0.1 eV, is 0.64 per eV per atom."]}, "run_times": {"this_calculation": ["The learned potential PET-OMat, first guess at the structure, which DFT may not use (3 atoms): 8 s on 4 vCPUs (AMD EPYC).", "VASP, PBE single point, 3 runs (3 atoms, light settings): from 8 s (8×8×8 k-mesh, spin-polarised) to 11 s (8×8×8 k-mesh) on 16 vCPUs (AMD EPYC), summing to 30 s.", "The learned potential PET-OMat, finite-difference Hessian to precondition DFT's relaxation, 2 runs (3 atoms): 11 to 12 s each on 4 vCPUs.", "VASP, PBE relaxation, 2 runs (3 atoms): 17 s (8×8×8 k-mesh, 3 steps) and 22 s (2,366 k-points, 2 steps) on 16 vCPUs (AMD EPYC).", "VASP, PBE single point with band energies (3 atoms, 10×10×10 k-mesh, bands at 188 k-points): 21 s on 16 vCPUs (AMD EPYC).", "Together these used 26 vCPU-minutes."]}}